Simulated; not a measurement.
{"material": "amorphous SiO₂/largely crystalline HfO₂ with an oxide layer of 50% Pr and 50% Ti, at 3.6×10¹⁴ cations/cm²", "family": "thinner and thicker dipole layers between amorphous silica and largely crystalline hafnia", "design": {"dopant": "Pr", "codopant": "Ti", "share": 50, "cations": 4}, "added_cations_1e14_per_cm2": {"Pr": 1.81, "Ti": 1.81}, "method": "Learned potentials made this structure. NEP89 quenched the two films, and PET-MAD relaxed them, and then, with every mass set to 25 u, melted the middle of the stack at 5000 K, held it at 3200 K for 4.5 ps, cooled it to 1400 K in 9 ps and then to 100 K, and relaxed it. r²SCAN in our DFT code at 500 eV (PAW, Γ point, dipole correction) then relaxed it for up to 12 steps, towards 0.12 eV/Å. Atoms tagged 0 stayed where the potentials put them, and those tagged 2 moved as one body. The undoped stacks' and crystalline oxides' values were calculated beforehand in our DFT code, with the same PAW files. A threshold shift is the vacuum step of a blank, which is the same stack with a layer of HfO₂, less this stack's. The learned potential is poor for open 4f shells, so it melted La in place of Pr, and only the DFT relaxation tells the two apart. There Pr is trivalent, with its 4f electrons held in the core, so their levels are left out of the gap. The blank's layer has as many cations as this one. What HSE06 adds to the blank is taken from a blank with eight. No cell was tested for whether bonds still join the silica to the hafnia.", "check_against_measurements": "At this dose the method failed its check. With La, Al and Y, mean shifts from the blank were 0.165 V off, where predicting no shift gives 0.166, though the three came out in the measured order. From the stack with no layer, which wasn't the check's zero, they were 0.05 V off. The measured values were interpolated or scaled from other doses, and the other elements and quantities are unchecked at this one. No measured shift was compared for Pr. Measured with Ti alone, in other stacks: about +0.25 V for 1 nm of its oxide (Maeng et al., Applied Physics Letters 96, 082905, 2010).", "limits": "There is no silicon channel, gate metal or fixed charge, and the layer was put at the interface by hand. The potentials have no explicit long-range electrostatics. PET-MAD's energies favour large dipoles more than r²SCAN's do, so it probably exaggerates differences between layers. The slab's free faces can set its gap. The melt's height is fixed by an assumed volume for each oxide, which the added thickness mostly repeats.", "note": "This is one small glass. Its step scatters from glass to glass by 0.6 to 1.2 V, depending on the layer, so only the mean of many is a prediction. A state's shares are as our DFT code divides it among the atoms, and another division would give other shares.", "caution": "Some of these results are doubtful; see the notes after them.", "zero_of_the_shifts": "The blank only adds HfO₂ to HfO₂, which should shift nothing, yet its vacuum step lies 0.21 ± 0.05 V from that of the stack with no layer, for an unknown cause. So the zero of these shifts is unsure by about that much, and those from the blank were mostly more negative than the measured ones.", "threshold_shift_of_all_cells_V": {"mean": -0.266, "standard_error": 0.067, "cells": 128, "mean_from_the_stack_with_no_layer": -0.053}, "r2SCAN": {"vacuum_step_hafnia_less_silica_eV": -0.099, "slab_gap_eV": 2.505, "highest_filled_state_shares": {"O": 0.95, "Si": 0.0, "Hf": 0.05, "Pr": 0.0, "Ti": 0.0}, "lowest_empty_state_shares": {"O": 0.21, "Si": 0.0, "Hf": 0.04, "Pr": 0.02, "Ti": 0.73}, "threshold_shift_V": -1.364, "largest_force_left_eV_per_angstrom": 0.074, "dopants": {"Pr": {"effective_coordination_number": 5.22, "oxygen_bond_angstrom": 2.389, "share_of_its_oxygens_on_Si": 0.27, "share_of_its_oxygens_on_Hf": 0.82}, "Ti": {"effective_coordination_number": 4.3, "oxygen_bond_angstrom": 1.879, "share_of_its_oxygens_on_Si": 0.33, "share_of_its_oxygens_on_Hf": 0.67}}, "Si_O_Si_bridges": 43, "oxygens_on_one_Si": 10, "O_O_bonds": 0}, "structure_from_the_learned_potentials": {"cell_angstrom": [10.5, 10.5, 28.0], "elements": "O Si O Si O O Si Si O Si O Si O O O O Si O O O O Si Si O O O Si O O O O O Si O O O O Si O O O O Si O O Si Si Si O O O Si O O Si O O O O O O Si Si O O O O O Si Si Si Si O O O O O Hf O Hf O Hf O O O O Hf O O O Hf O O O Hf Hf O O O O O Hf O O O Hf O O O O O Hf Hf Hf Hf Hf Hf O O Hf O O O O Hf Hf O Hf O O Hf O Hf O O O O Hf Hf Hf O O O O O Pr O O Ti O Pr O O O Ti", "tags": "11000111100000111010100001100110101010001001010000001100100111111111110012121112111122121221121111122122122212211212212221221212222211112212121111111111111", "positions_angstrom": [[10.112, 0.916, 12.256], [6.274, 1.053, 10.648], [5.775, 4.204, 5.69], [0.482, 7.724, 6.333], [7.397, 4.171, 7.7], [2.762, 3.569, 10.044], [3.284, 0.552, 11.574], [4.559, 6.469, 12.331], [6.294, 3.682, 12.522], [7.151, 4.893, 6.253], [1.87, 5.605, 8.569], [2.647, 4.184, 8.579], [4.549, 8.046, 6.591], [10.038, 4.964, 7.565], [6.791, 2.324, 9.765], [7.144, 5.122, 10.426], [6.449, 6.524, 9.981], [0.224, 9.252, 5.789], [7.645, 7.68, 9.895], [6.677, 8.81, 7.704], [4.695, 1.178, 11.028], [1.114, 0.074, 6.242], [10.056, 5.0, 5.934], [2.691, 8.866, 8.494], [0.391, 0.531, 7.61], [1.809, 7.373, 10.687], [2.802, 4.237, 11.495], [0.072, 7.45, 7.909], [1.223, 1.496, 5.46], [10.226, 5.988, 10.11], [8.869, 3.484, 12.0], [8.544, 4.627, 5.429], [2.127, 8.829, 10.049], [0.797, 4.043, 5.453], [3.193, 3.213, 12.662], [3.434, 2.932, 5.745], [6.693, 10.165, 9.894], [5.918, 7.465, 7.222], [4.088, 4.281, 7.844], [10.306, 6.548, 5.451], [3.59, 7.496, 13.08], [8.363, 1.619, 7.795], [0.286, 5.98, 8.589], [1.426, 4.99, 11.847], [2.669, 10.062, 6.295], [7.547, 4.474, 11.901], [9.507, 0.617, 8.417], [7.537, 9.067, 9.05], [5.611, 6.534, 8.515], [2.092, 7.518, 6.281], [8.942, 9.605, 8.522], [4.738, 3.371, 6.647], [7.747, 5.815, 12.861], [9.916, 1.319, 9.812], [7.131, 2.637, 8.184], [1.788, 3.089, 7.707], [10.416, 6.885, 12.683], [5.706, 2.26, 7.418], [6.842, 6.506, 6.285], [4.395, 0.237, 16.756], [3.269, 9.55, 10.944], [9.516, 2.316, 12.98], [7.014, 0.977, 13.652], [5.692, 7.126, 11.346], [3.951, 5.368, 11.338], [0.717, 9.638, 10.375], [3.028, 0.593, 13.171], [1.937, 1.3, 10.971], [0.448, 0.676, 10.865], [0.712, 6.364, 11.377], [1.808, 2.898, 6.069], [3.081, 8.616, 6.929], [0.628, 3.498, 16.88], [2.157, 9.124, 22.567], [3.793, 8.482, 15.657], [5.657, 9.122, 22.563], [5.997, 4.043, 15.481], [2.157, 4.817, 16.945], [1.476, 8.489, 17.708], [3.908, 2.724, 22.129], [3.497, 3.451, 17.847], [4.215, 1.503, 18.405], [9.207, 5.422, 18.856], [8.365, 1.82, 14.024], [3.91, 4.194, 20.738], [7.409, 4.192, 20.747], [7.427, 1.187, 18.332], [2.166, 6.681, 22.511], [6.198, 8.184, 17.532], [0.407, 4.196, 20.75], [7.407, 2.72, 22.133], [0.213, 6.057, 16.706], [9.058, 7.985, 18.393], [9.157, 6.68, 22.518], [5.312, 4.428, 17.422], [2.603, 9.767, 16.769], [3.192, 3.156, 15.203], [7.401, 5.571, 16.893], [1.864, 5.577, 18.721], [2.161, 3.872, 22.559], [7.411, 1.467, 20.547], [7.051, 5.651, 14.832], [3.916, 6.722, 20.553], [0.4, 1.47, 20.552], [1.898, 6.147, 14.935], [5.66, 5.311, 21.035], [0.405, 9.442, 20.753], [7.41, 6.72, 20.556], [8.701, 2.683, 17.674], [3.906, 9.442, 20.746], [9.155, 3.871, 22.567], [2.003, 1.905, 14.305], [4.862, 3.364, 13.932], [3.909, 7.973, 22.14], [5.961, 9.366, 16.018], [0.407, 7.975, 22.146], [9.157, 5.312, 21.043], [2.423, 0.437, 18.564], [5.658, 1.428, 22.499], [7.407, 7.972, 22.143], [3.906, 1.467, 20.547], [1.505, 0.614, 15.801], [7.409, 9.439, 20.748], [5.659, 6.678, 22.512], [0.309, 7.115, 18.491], [0.406, 2.724, 22.137], [5.677, 0.267, 19.002], [5.658, 0.056, 21.03], [0.409, 6.723, 20.561], [9.155, 9.123, 22.571], [2.156, 0.059, 21.036], [5.655, 3.87, 22.56], [9.283, 4.476, 17.079], [6.6, 7.555, 14.824], [0.326, 2.82, 13.772], [4.009, 5.715, 16.384], [2.156, 1.432, 22.504], [9.156, 0.059, 21.036], [7.387, 6.957, 18.468], [2.16, 5.312, 21.037], [9.118, 0.278, 18.936], [9.153, 1.429, 22.51], [7.033, 9.928, 14.128], [5.813, 5.528, 18.936], [5.635, 1.583, 14.187], [8.169, 8.222, 13.006], [9.48, 7.792, 14.854], [7.223, 0.182, 16.675], [10.417, 6.364, 14.712], [4.984, 5.64, 13.744], [0.292, 1.482, 18.087], [7.109, 0.911, 12.02], [9.088, 5.033, 15.004], [5.925, 2.644, 18.063], [3.576, 6.84, 14.873]]}, "structure_after_r2SCAN": {"cell_angstrom": [10.5, 10.5, 28.0], "elements": "O Si O Si O O Si Si O Si O Si O O O O Si O O O O Si Si O O O Si O O O O O Si O O O O Si O O O O Si O O Si Si Si O O O Si O O Si O O O O O O Si Si O O O O O Si Si Si Si O O O O O Hf O Hf O Hf O O O O Hf O O O Hf O O O Hf Hf O O O O O Hf O O O Hf O O O O O Hf Hf Hf Hf Hf Hf O O Hf O O O O Hf Hf O Hf O O Hf O Hf O O O O Hf Hf Hf O O O O O Pr O O Ti O Pr O O O Ti", "tags": "11000111100000111010100001100110101010001001010000001100100111111111110012121112111122121221121111122122122212211212212221221212222211112212121111111111111", "positions_angstrom": [[10.209, 0.958, 12.229], [6.334, 1.07, 10.65], [5.775, 4.204, 5.69], [0.482, 7.724, 6.333], [7.397, 4.171, 7.7], [2.833, 3.623, 10.054], [3.345, 0.596, 11.564], [4.747, 6.56, 12.286], [6.528, 3.79, 12.483], [7.151, 4.893, 6.253], [1.87, 5.605, 8.569], [2.647, 4.184, 8.579], [4.549, 8.046, 6.591], [10.038, 4.964, 7.565], [6.81, 2.339, 9.749], [7.292, 5.128, 10.337], [6.556, 6.513, 9.921], [0.224, 9.252, 5.789], [7.751, 7.65, 9.789], [6.677, 8.81, 7.704], [4.768, 1.201, 11.036], [1.114, 0.074, 6.242], [10.056, 5.0, 5.934], [2.691, 8.866, 8.494], [0.391, 0.531, 7.61], [1.928, 7.378, 10.651], [2.932, 4.306, 11.5], [0.072, 7.45, 7.909], [1.223, 1.496, 5.46], [10.292, 6.005, 10.131], [9.084, 3.549, 11.9], [8.544, 4.627, 5.429], [2.19, 8.853, 10.06], [0.797, 4.043, 5.453], [3.383, 3.287, 12.647], [3.434, 2.932, 5.745], [6.718, 10.154, 9.92], [5.918, 7.465, 7.222], [4.088, 4.281, 7.844], [10.306, 6.548, 5.451], [3.902, 7.678, 13.036], [8.363, 1.619, 7.795], [0.286, 5.98, 8.589], [1.54, 5.032, 11.858], [2.669, 10.062, 6.295], [7.771, 4.555, 11.818], [9.507, 0.617, 8.417], [7.537, 9.067, 9.05], [5.611, 6.534, 8.515], [2.092, 7.518, 6.281], [8.942, 9.605, 8.522], [4.738, 3.371, 6.647], [8.023, 5.906, 12.732], [9.961, 1.318, 9.794], [7.131, 2.637, 8.184], [1.788, 3.089, 7.707], [10.624, 7.027, 12.647], [5.706, 2.26, 7.418], [6.842, 6.506, 6.285], [4.846, 0.424, 16.697], [3.329, 9.594, 10.932], [9.689, 2.397, 12.923], [7.187, 1.094, 13.593], [5.848, 7.157, 11.257], [4.055, 5.457, 11.344], [0.769, 9.644, 10.393], [3.083, 0.681, 13.154], [2.012, 1.328, 10.903], [0.525, 0.702, 10.837], [0.832, 6.395, 11.354], [1.808, 2.898, 6.069], [3.081, 8.616, 6.929], [1.066, 3.667, 16.711], [2.688, 9.334, 22.464], [4.243, 8.698, 15.593], [6.188, 9.332, 22.46], [6.337, 4.15, 15.389], [2.625, 4.954, 16.821], [2.006, 8.599, 17.611], [4.439, 2.935, 22.026], [3.968, 3.611, 17.751], [4.72, 1.693, 18.34], [9.698, 5.586, 18.743], [8.515, 1.97, 13.962], [4.441, 4.404, 20.635], [7.94, 4.403, 20.644], [7.941, 1.369, 18.216], [2.697, 6.891, 22.408], [6.694, 8.343, 17.449], [0.938, 4.407, 20.647], [7.938, 2.93, 22.03], [0.659, 6.223, 16.61], [9.561, 8.137, 18.243], [9.688, 6.89, 22.415], [5.78, 4.605, 17.368], [3.045, 9.971, 16.736], [3.44, 3.385, 15.16], [7.814, 5.681, 16.79], [2.341, 5.713, 18.603], [2.692, 4.083, 22.456], [7.942, 1.678, 20.444], [7.425, 5.723, 14.733], [4.446, 6.932, 20.449], [0.93, 1.681, 20.449], [2.319, 6.352, 14.858], [6.191, 5.521, 20.932], [0.936, 9.653, 20.65], [7.941, 6.931, 20.453], [9.182, 2.865, 17.544], [4.437, 9.652, 20.643], [9.686, 4.082, 22.464], [2.222, 2.088, 14.315], [5.108, 3.52, 13.903], [4.44, 8.183, 22.036], [6.369, 9.555, 15.986], [0.938, 8.186, 22.043], [9.688, 5.522, 20.939], [2.905, 0.609, 18.516], [6.189, 1.638, 22.396], [7.938, 8.183, 22.04], [4.437, 1.677, 20.444], [1.863, 0.811, 15.848], [7.94, 9.65, 20.645], [6.19, 6.888, 22.409], [0.806, 7.27, 18.399], [0.937, 2.934, 22.034], [6.196, 0.461, 18.897], [6.189, 0.266, 20.926], [0.94, 6.933, 20.458], [9.686, 9.334, 22.468], [2.687, 0.27, 20.932], [6.186, 4.08, 22.456], [9.729, 4.655, 16.967], [7.029, 7.629, 14.746], [0.512, 2.868, 13.712], [4.463, 5.898, 16.301], [2.686, 1.642, 22.4], [9.686, 0.27, 20.933], [7.892, 7.114, 18.367], [2.691, 5.523, 20.934], [9.631, 0.478, 18.816], [9.684, 1.639, 22.407], [7.268, 10.047, 14.053], [6.309, 5.726, 18.85], [5.799, 1.695, 14.121], [8.507, 8.32, 13.035], [9.944, 8.071, 14.835], [7.654, 0.387, 16.549], [10.832, 6.611, 14.7], [5.251, 5.768, 13.676], [0.814, 1.733, 18.037], [7.246, 1.004, 11.965], [9.49, 5.281, 14.893], [6.419, 2.846, 18.011], [3.99, 7.05, 14.843]]}, "notes_on_the_results": {"known_limit": "Where our DFT code holds a lanthanide's 4f shell in the core, it uses pslibrary's PAW files with an added f projector. That projector was set by agreement with VASP, so a repeat in VASP isn't wholly independent. "}, "run_times": ["melt and quench of 2 cells with the learned potential PET-MAD, 64 runs (155 atoms): 2,982 to 7,378 s each on 4 vCPUs (AMD EPYC, Intel Xeon).", "r²SCAN relaxation in our DFT code, 128 runs (155 atoms): 131 to 1,157 s each on 16 vCPUs (AMD EPYC, Intel Xeon).", "HSE06 single point in our DFT code, 4 runs (155 atoms): 582 to 663 s each on 16 vCPUs (AMD EPYC)."]}